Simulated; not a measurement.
{"formula": "AgBiSe2", "space_group": "R-3m", "property": "refractive index and optical absorption", "method": {"name": "r²SCAN by independent particles, moved to HSE06's gap, without excitons, local fields, phonons or spin–orbit coupling", "program": "dft", "known_error": "In our tests on 54 crystals with direct gaps over 1.2 eV, it missed the refractive index measured below the gap by 3% on average, while Abbe numbers were about a quarter too high, and absorption near the edge was often only half the measured."}, "notes": ["If p, d or f levels of Bi form a band edge, spin–orbit coupling mixes them, which can shrink the spread between polarisations.", "The onsets share the error of HSE06's gap. In our tests on 56 compounds of Tl, Pb or Bi, HSE06 without spin–orbit coupling missed the measured gap by 0.5 eV on average, and was usually too wide.", "Coordinates of k are in the reciprocal axes of the conventional cell.", "The remaining notes are on the crystal's structure and ground state.", "A measured crystal that otherwise matches it is reported with a distortion to a lower symmetry, which the calculated one lacks.", "r²SCAN puts Cu's and Ag's filled d levels too high, so such a compound's gap is typically 0.6 to 1.1 eV too narrow, and can close.", "With spin–orbit coupling a gap in r²SCAN is usually too narrow, so it needn't be nearer the real one than the gap without."], "caution": "Some of these results are doubtful; see the notes after them.", "structure": {"cell": {"a": 4.171, "c": 19.801}, "sites": [["Ag", "3a", 0, 0, 0], ["Bi", "3b", 0, 0, 0.5], ["Se", "6c", 0, 0, 0.2538]], "relaxed_in": "r²SCAN", "starting_structure": "a measured one from the Crystallography Open Database"}, "values": {"refractive_index_at_long_wavelengths": 4.25, "electronic_permittivity": 18.1, "refractive_index_at_589_nm": 6.03, "refractive_index_at_589_nm_by_polarisation": {"across c": 6.03, "along c": 6.06}, "birefringence_at_long_wavelengths": 0.175, "birefringence_at_589_nm": 0.038, "abbe_number": null, "onset_of_direct_absorption_at_1_per_μm_eV": 1.4, "onset_above_band_gap_eV": 0.68, "onset_of_direct_absorption_at_10_per_μm_eV": 1.83, "direct_absorption_at_589_nm_per_μm": 23, "efficiency_of_an_ideal_solar_cell_0.5_μm_thick_by_direct_absorption_percent": 11.8}, "ground_state": {"method": "r²SCAN", "program": "dft", "energy_above_hull_meV_per_atom": 0, "magnetic_order": "none"}, "notes_on_the_results": {"notes": ["Every transition is moved up by 0.21 eV, which makes the least direct gap 1.40 eV, as in HSE06. The band gap in HSE06 is 0.73 eV, and without phonons nothing is absorbed between the two.", "The transition across r²SCAN's least direct gap, at a point near k = (0.04, 0.02, 1.48), is allowed: its Kane energy 2|p|²/m is 1.17 eV, as a mean over polarisations (0.18 across c and 3.1 along c).", "Some polarisation reaches 1 per μm at 1.40 eV, and at 1.77 eV all of them do, a spread of 0.37 eV. By axis, it is first reached at 1.77 eV across c and 1.40 eV along c.", "Up to 8 eV, the mean ε₂, smoothed, has peaks of 47 at 2.6 eV and 3.0 at 6.3 eV.", "Light of 589 nm lies above the direct gap, so the index there is the real part of a complex one, which we haven't tested and which can change fast with the wavelength. The mean index doesn't rise from 656 nm to 486, where it is 6.20 and 6.13, so it has no Abbe number.", "Sunlight (AM1.5G) offers 59.2 mA/cm² above the band gap of 0.73 eV, of which a film 500 nm thick on a mirror, with no reflection at its front, absorbs 29.7 by direct transitions. With only the radiative loss of a perfect absorber with that gap, a film's efficiency would be 11.8%. With so indirect a gap a real film also absorbs with a phonon's help, as silicon does, and could be far more efficient.", "Spin–orbit coupling, which is left out, narrows the least direct gap by 0.44 eV, and may move the onsets by as much. A solar cell's efficiency could be far from this one.", "The remaining notes are on the crystal's structure and ground state.", "The crystal's relaxation began in space group P-3m1 with 12 atoms in the primitive cell, and ended within 0.03 Å of the higher symmetry of space group R-3m.", "Learned potentials relaxed some other structures of this formula and put them higher, and DFT didn't calculate them, so one may still be lower."]}, "run_times": {"this_property": ["HSE06 single point with band energies (4 atoms, 196 k-points, bands at 7 k-points): 17 s on 16 vCPUs (AMD EPYC).", "HSE06 single point (4 atoms, 196 k-points): 16 s on 16 vCPUs (AMD EPYC).", "r²SCAN single point with independent-particle optics, 2 runs (4 atoms, 392 k-points): 8 s (1 k-point for the optics, 7 empty bands) and 1.8 min (19 empty bands) on 4 vCPUs (AMD EPYC).", "Together these used 16 vCPU-minutes."]}}